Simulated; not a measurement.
{"formula": "Ca2Zn15Ga2", "space_group": "R-3m", "property": "dilute substitutional solute", "of": {"solute": "Al"}, "method": {"name": "r²SCAN supercell, relaxed in a fixed cell and corrected for its strain", "program": "dft", "known_error": "In pure non-magnetic metals, plain r²SCAN missed 22 measured heats of solution by 0.13 eV on average and up to 0.5, 32 changes of volume by 0.6 Å³ and up to 3.8, with transition metals' the worst, and 18 bindings with a vacancy by 0.07 eV and up to 0.2, and all three heats at saturation were 0.3 to 0.7 eV too high; no compound was checked."}, "notes": ["One atom of Al took the place of one of Ga or Zn or Ca in a supercell of 76 atoms that repeats every 11.3 Å, and the atoms were relaxed in the fixed cell. Each of five unlike sites was calculated.", "An element's sites are numbered in the order in which the structure lists them."], "structure": {"cell": {"a": 9.006, "c": 12.978}, "sites": [["Ca", "6c", 0, 0, 0.3365], ["Zn", "9d", 0.5, 0, 0.5], ["Zn", "18f", 0.3039, 0, 0], ["Zn", "18h", 0.1626, 0.8374, 0.4902], ["Ga", "6c", 0, 0, 0.0983]], "relaxed_in": "r²SCAN", "starting_structure": "a calculated one from the Alexandria database"}, "values": {"replaces": "Ga", "heat_of_solution_from_its_element_eV": -0.27, "chemical_potential_of_the_replaced_atom_for_that_heat_from_its_element_eV": -0.25, "heat_of_solution_at_saturation_eV": -0.03, "change_of_volume_Å3_per_solute_atom": -0.3}, "ground_state": {"method": "r²SCAN", "program": "dft", "energy_above_hull_meV_per_atom": 38, "magnetic_order": "none"}, "notes_on_the_results": {"notes": ["Its heat of solution on Ga is −0.27 eV, counted from fcc Al (space group Fm-3m), so dissolving it gives off heat. By these energies the host lies above a mixture of other phases, and so can't grow in equilibrium. The conditions that those would set stand in for its growth, with a chemical potential, counted from the element at 0 K, of −0.25 eV for Ga. The heat would be −0.06 eV on Zn1, −0.04 eV on Zn3, −0.03 eV on Zn2 and 1.49 eV on Ca. At saturation the heat on Ga is −0.03 eV, with chemical potentials, counted from the elements at 0 K, of −0.24 eV for Al and −0.25 eV for Ga, in equilibrium with solid CaZnGa₃ from Alexandria and solid CaZnGa₂Al from OQMD. That heat depends on how stable solid CaZnGa₃ and solid CaZnGa₂Al really are, for which only a predicted structure was used. With little or no cost even then, it may dissolve far beyond the dilute limit, or form a compound that isn't listed. The host lies 38 meV per atom above its competing phases of other formulas, and is taken as level with them for the chemical potentials, which is a convention: setting them by the host and some of those phases could move a heat by many times that much.", "With the Al on Ga, relaxing moves the nearest atoms: 1 Ga by 0.06 Å outwards; 12 Zn by 0.02 Å inwards. The Al ends 0.04 Å off the site, and as nearest neighbours has 1 Ga at 2.57 Å and 12 Zn at 2.74 to 2.98 Å. By the cell's stress and the host's bulk modulus, each atom of Al would shrink the crystal by 0.3 Å³, or 2% of a mean atom's volume. This state has no moments, and no run started with one on the solute.", "On Zn1 the Al would change the volume by +2.0 Å³, and has 8 Zn at 2.59 to 2.65 Å and 2 Ga at 2.76 Å. On Zn3 it would change the volume by +2.0 Å³, and has 8 Zn at 2.59 to 2.72 Å and 1 Ga at 2.82 Å. On Zn2 it would change the volume by +1.8 Å³, and has 8 Zn at 2.60 to 2.74 Å and 2 Ga at 2.96 Å. On Ca it would change the volume by −2.2 Å³, ends 1.04 Å off the site, and has 12 Zn at 2.77 to 3.00 Å and 1 Ca at 3.28 Å.", "No site between the atoms was calculated. Each cell was relaxed again after the Al had been pushed 0.3 Å off its place, so that no symmetry could hold it. That gained no more than 0.02 eV. A lower form may still have been missed. Zero-point motion and the entropy of vibrations are left out."]}, "run_times": {"this_property": ["Choice of a supercell: 2 s on 16 vCPUs (Intel Xeon).", "r²SCAN single point, 8 runs: from 16 s (19 atoms, 500 k-points) to 5.8 min (76 atoms, 5×5×5 k-mesh) on 16 vCPUs, summing to 20 min.", "r²SCAN relaxation in a fixed cell, 15 runs (76 atoms, 3×3×3 k-mesh): from 56 s (4 steps) to 8.0 min (5 steps) on 16 vCPUs, summing to 43 min.", "Together these used 17 vCPU-hours.", "Its runs, timed or not, include those on the perfect crystal, but not any shared ones behind its elements' energies and its competing phases."]}}